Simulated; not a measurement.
{"formula": "CaBi2Ta2O9", "space_group": "Cmc2_1", "property": "point defect", "of": {"defect": "Bi on Ta's site"}, "method": {"name": "HSE06 supercell at one k-point, with the atoms held where r²SCAN left them after a search in PBEsol, and corrected for its size", "program": "VASP 6.6.1, with our DFT code for the band gap and the permittivities, and pydefect 0.10.1 for the correction", "known_error": "This sort of defect wasn't checked systematically, but donors' levels deeper than 0.1 eV were 0.3 eV from measured ones on average, and anion vacancies' 0.5 eV."}, "notes": ["Charges from +2 to −2 were calculated, in a supercell of 112 atoms whose images lie 11.0 Å apart. There, at one mean-value k-point, away from Γ, VASP relaxed 18 defect structures with PBEsol, and then, with r²SCAN, the best at each charge that the defect held. A relaxation stops, often at its first step in the second functional, once it is predicted to gain under 4 meV more in the first or 8 meV in the second, and that gain is counted. One that runs out of steps may have up to 50 meV left. The size correction (after Kumagai and Oba) uses a static permittivity of 55 to 68 by axis.", "An electron that might trap itself beside it wasn't sought. Only the nearest neighbours are listed, so longer bonds may be left out.", "In such a compound of Bi and Ta, HSE06's gap may be too wide as well as too narrow, and the levels' depths err with it.", "The remaining notes are on the crystal's structure and ground state.", "With spin–orbit coupling a gap in r²SCAN is usually too narrow, so it needn't be nearer the real one than the gap without."], "caution": "Some of these results are doubtful; see the notes after them.", "values": {"host_band_gap_eV": 4.25, "stable_charges": null, "transition_levels": [{"charges": "+1/0", "above_valence_band_eV": null, "below_conduction_band_eV": null}, {"charges": "0/-2", "above_valence_band_eV": 2.18, "below_conduction_band_eV": 2.07}]}, "structure": {"cell": {"a": 25.101, "b": 5.435, "c": 5.491}, "sites": [["Ca", "4a", 0, 0.2447, 0], ["Bi", "8b", 0.1989, 0.2213, 0.0418], ["Ta", "8b", 0.0815, 0.2525, 0.4659], ["O", "4a", 0, 0.3274, 0.4297], ["O", "8b", 0.0615, 0.0371, 0.7342], ["O", "8b", 0.0858, 0.4483, 0.1515], ["O", "8b", 0.1543, 0.1722, 0.4522], ["O", "8b", 0.251, 0.484, 0.2635]], "relaxed_in": "r²SCAN", "starting_structure": "a measured one from the Crystallography Open Database"}, "ground_state": {"method": "r²SCAN", "program": "our DFT code", "energy_above_hull_meV_per_atom": 0, "magnetic_order": "none"}, "notes_on_the_results": {"notes": ["VASP then ran HSE06 on four of the defect's structures and on the perfect cell, with the atoms held. Those are the states that were stable in r²SCAN or might become so, and the hybrid hasn't tested any other charge. The valence-band top is the perfect cell's highest level, moved by r²SCAN's step from its k-point to the true top, and the gap of 4.3 eV is HSE06's by our DFT code. These values leave out spin–orbit coupling, which narrows the ground state's gap by 0.15 eV.", "The study in r²SCAN has these doubts. A hole traps itself beside it by 0.56 eV, and in the perfect crystal by 0.53 eV, so the defect hardly binds it, and the energy and levels at a charge of +1 aren't counted. The hybrid ran only on its structures, so a level beside a charge of +1 isn't settled here either.", "As the Fermi level rises through the gap, the defect's charge seems to go from +1 to 0, then −2. (+1/0) isn't settled, and came out 0.42 eV above the valence-band top and 3.83 eV below the conduction-band bottom. (0/−2) lies 2.18 eV above the valence-band top and 2.07 eV below the conduction-band bottom. It takes more than one electron at once (negative U), and there the charge −1 lies 0.20 eV higher.", "Counting from the valence-band top, the study from r²SCAN's energies, in the same gap, has (+1/0) at 0.56 eV; (0/−2) at 2.22 eV. That study's energy at a charge of +1 isn't plain r²SCAN's, whose self-interaction tends to spread a carrier. The trapped hole's energy is taken from its orbital, as calculated in the same structure without that carrier. Not all of that study's levels are settled.", "At a charge of 0, it has 6 O at 2.04 to 2.14 Å, where Ta had 6 O at 1.88 to 2.10 Å. At a charge of +1, with one unpaired electron and 86% of the atoms' spin on one Bi and five O, it has 6 O at 2.06 to 2.14 Å, where Ta had 6 O at 1.88 to 2.10 Å. At a charge of −2, it has 6 O at 2.19 to 2.45 Å, where Ta had 6 O at 1.88 to 2.10 Å.", "With self-interaction taken out, the study in r²SCAN traps a hole 0.56 eV from the valence-band top, at a charge of +1. Methods can differ by half an eV or more on such a carrier, even on one structure.", "The remaining notes are on the crystal's structure and ground state.", "Learned potentials relaxed some other structures of this formula and put them higher, and DFT didn't calculate them, so one may still be lower.", "Without spin–orbit coupling, a wide gap in r²SCAN of an oxide of Bi is typically within about 10% of the measured edge of absorption."]}, "run_times": {"this_property": ["Our DFT code, r²SCAN single point (28 atoms, 36 k-points): 22 s on 4 vCPUs (AMD EPYC).", "Our DFT code, HSE06 single point with band energies (28 atoms, 20 k-points, bands at 2 k-points): 2.3 min on 16 vCPUs (AMD EPYC).", "Our DFT code, r²SCAN single point with band energies (28 atoms, 72 k-points, bands at 4 k-points): 21 s on 16 vCPUs (AMD EPYC).", "Our DFT code, r²SCAN DFPT Γ-point phonons, permittivity and Born charges with their ground state (28 atoms, 36 k-points, further k-points of its own for the field's response): 5.5 min on 4 vCPUs (Intel Xeon 6975P-C).", "Our DFT code, r²SCAN DFPT Γ-point phonons with their ground state (28 atoms, 100 k-points): 2.7 min on 16 vCPUs (AMD EPYC).", "pydefect, finite-size charge corrections, 28 runs: 2 to 8 s each on 4 vCPUs (AMD EPYC), summing to 88 s.", "Its runs, timed or not, include those on the perfect crystal, and the semilocal search for the defect's structures."]}}